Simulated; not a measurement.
{"formula": "Cs2Sr2NpS6", "space_group": "C2/m", "property": "Bader charges", "method": {"name": "r²SCAN+rVV10, with Bader's analysis of the density", "program": "our DFT code", "known_error": "In our tests on over 100 crystals, our DFT code's and VASP's mean charges of an element differed by 0.01 e in the median, and by about 0.3 e at most, in perchlorates, where our DFT code's match a calculation with all the electrons."}, "notes": ["A Bader charge is not an oxidation state: in a salt it's usually smaller, and in an alloy it also counts how the atoms share the space.", "Our own script averages the atoms' charges, and gives any maximum of the density on a bond between two like atoms of a non-metal or metalloid to those atoms.", "The values leave out spin–orbit coupling.", "The remaining notes are on the crystal's structure and ground state.", "A partly filled 5f shell has several states in r²SCAN, and a calculation can end in one that is up to 0.1 eV per atom above the lowest, with another gap and another ranking of the magnetic orders.", "The ground state's moments on neptunium are the spins alone, without the orbital moments that spin–orbit coupling brings. The real moments on neptunium, and their order, may be quite different, or they may vanish.", "r²SCAN puts the filled 5f levels of neptunium too high and the empty ones too low, so the real gap may be much wider than r²SCAN's.", "r²SCAN+rVV10 can choose the wrong magnetic order, or give one to a crystal that really has none."], "structure": {"cell": {"a": 7.309, "b": 12.405, "c": 8.441, "beta": 107.63}, "sites": [["Cs", "4g", 0, 0.1774, 0], ["Sr", "4h", 0, 0.3351, 0.5], ["Np", "2c", 0, 0, 0.5], ["S", "4i", 0.2222, 0, 0.3164], ["S", "8j", 0.2095, 0.1462, 0.6828]], "relaxed_in": "r²SCAN+rVV10", "starting_structure": "a calculated one from the Alexandria database"}, "values": {"mean_charges_e": {"Cs": 0.82, "Sr": 1.52, "Np": 2.04, "S": -1.12}, "mean_basin_volumes_Å3": {"Cs": 38.4, "Sr": 19.1, "Np": 17.3, "S": 35.0}}, "ground_state": {"method": "r²SCAN+rVV10", "program": "our DFT code", "energy_above_hull_meV_per_atom": 81, "magnetic_order": "antiferromagnetic"}, "notes_on_the_results": {"notes": ["The basins leave out 6% of the cell, where the density is under 0.001 electrons per bohr³.", "The remaining notes are on the crystal's structure and ground state.", "The spins lie 7.2 Å or more apart and hardly couple, so they would be paramagnetic at all but the lowest temperatures."]}, "run_times": {"this_property": ["Our DFT code, r²SCAN+rVV10 single point with Bader charges (22 atoms, 64 k-points, spin-polarised): 1.7 min on 16 vCPUs (Intel Xeon)."]}}